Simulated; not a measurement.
{"material": "amorphous SiO₂/largely crystalline HfO₂ with an oxide layer of 75% V and 25% Sr", "family": "dipole layers between amorphous silica and largely crystalline hafnia", "design": {"dopant": "V", "codopant": "Sr", "share": 25}, "added_cations_1e14_per_cm2": {"Sr": 1.81, "V": 5.44}, "method": "Learned potentials made this structure. NEP89 quenched the two films, and PET-MAD relaxed them, and then, with every mass set to 25 u, melted the middle of the stack at 5000 K, held it at 3200 K for 4.5 ps, cooled it to 1400 K in 9 ps and then to 100 K, and relaxed it. r²SCAN at 500 eV (PAW, Γ point, dipole correction) then relaxed it for up to 12 steps, towards 0.12 eV/Å. Atoms tagged 0 stayed where the potentials put them, and those tagged 2 moved as one body. The undoped stacks' and crystalline oxides' values were calculated beforehand in the DFT code, with the same PAW files. A threshold shift is the vacuum step of a blank, which is the same stack with a layer of HfO₂, less this stack's.", "check_against_measurements": "This method missed its check: for six elements, differences between mean shifts were 0.32 V off, where 0.25 was allowed and predicting no change gives 0.44. That supports a large change's direction, and not its size. The other quantities are unchecked. Measured with Sr alone, in other stacks: the most negative of five caps of unknown dose (Kirsch et al., Applied Physics Letters, 2008), whose shifts were 0.25 to 0.6 V in size (Sivasubramani et al., VLSI Symposium 2007). No measured shift was compared for V.", "limits": "There is no silicon channel, gate metal or fixed charge, and the layer was put at the interface by hand. The potentials have no explicit long-range electrostatics. PET-MAD's energies favour large dipoles more than r²SCAN's do, so it probably exaggerates differences between layers. The slab's free faces can set its gap. The melt's height is fixed by an assumed volume for each oxide, which the added thickness mostly repeats.", "note": "This is one small glass. Its step scatters from glass to glass by 0.6 to 1.2 V, depending on the layer, so only the mean of many is a prediction. A state's shares are as the DFT code divides it among the atoms, and another division would give other shares.", "zero_of_the_shifts": "The blank only adds HfO₂ to HfO₂, which should shift nothing, yet its vacuum step lies 0.26 ± 0.05 V from that of the stack with no layer, for an unknown cause. So the zero of these shifts is unsure by about that much, and those from the blank were mostly more negative than the measured ones.", "threshold_shift_of_all_cells_V": {"mean": -0.378, "standard_error": 0.071, "cells": 126, "mean_from_the_stack_with_no_layer": -0.111}, "r2SCAN": {"vacuum_step_hafnia_less_silica_eV": -1.704, "slab_gap_eV": 2.161, "highest_filled_state_shares": {"Si": 0.04, "O": 0.94, "Hf": 0.0, "V": 0.01, "Sr": 0.01}, "lowest_empty_state_shares": {"Si": 0.0, "O": 0.23, "Hf": 0.02, "V": 0.74, "Sr": 0.0}, "threshold_shift_V": 0.332, "largest_force_left_eV_per_angstrom": 0.115, "dopants": {"Sr": {"effective_coordination_number": 4.5, "oxygen_bond_angstrom": 2.522, "share_of_its_oxygens_on_Si": 0.36, "share_of_its_oxygens_on_Hf": 0.18}, "V": {"effective_coordination_number": 3.75, "oxygen_bond_angstrom": 1.713, "share_of_its_oxygens_on_Si": 0.09, "share_of_its_oxygens_on_Hf": 0.57}}, "Si_O_Si_bridges": 46, "oxygens_on_one_Si": 4, "O_O_bonds": 0}, "structure_from_the_learned_potentials": {"cell_angstrom": [10.5, 10.5, 30.0], "elements": "Si Si Si O Si O Si O O O O Si Si Si Si O O Si O Si Si O O Si O Si O O Si O O Si O Si O Si Si O Si Si Si O O O O O O O O Si O O O O Si O O O O O O O O O O O O O O O O O O Hf Hf O O O O O O O O O Hf O O O O O O O O Hf O O O Hf O Hf O O Hf O Hf Hf Hf O O O Hf O O Hf Hf O O Hf O O Hf Hf O O O Hf Hf O O Hf Hf O Hf O O O O Hf Hf O O Hf O O O O O O O V V V O O V V Sr O O O V O O O O O Sr O O", "tags": "1011110001110111010111011010011010000100011100000101010010010000010101112111121121112221222121112212112211222222221122221121211112112121121212211111111111111111111111111", "positions_angstrom": [[2.903, 7.23, 11.292], [4.583, 10.281, 6.283], [5.532, 6.149, 11.192], [0.826, 0.496, 11.243], [9.968, 8.747, 12.242], [8.328, 3.796, 10.234], [7.96, 3.932, 8.668], [3.571, 0.845, 5.525], [2.392, 4.998, 7.787], [9.838, 5.169, 21.004], [5.885, 6.91, 9.821], [8.368, 6.298, 11.97], [2.43, 1.911, 6.042], [4.733, 0.912, 12.653], [4.51, 3.218, 10.579], [3.029, 0.626, 9.977], [4.439, 0.126, 7.886], [1.759, 4.476, 11.732], [9.932, 1.533, 7.541], [9.429, 3.741, 11.416], [9.741, 0.824, 11.357], [4.36, 6.948, 12.016], [4.771, 2.489, 9.063], [2.348, 10.447, 11.29], [5.339, 4.593, 10.811], [3.667, 1.329, 8.687], [3.168, 6.607, 9.812], [2.744, 3.464, 5.614], [8.448, 7.494, 6.84], [8.899, 7.59, 12.772], [3.125, 0.576, 12.561], [3.612, 7.319, 6.57], [1.891, 6.112, 11.926], [7.721, 10.218, 6.101], [0.664, 5.128, 5.921], [2.115, 6.365, 8.618], [6.062, 6.389, 8.308], [9.461, 2.262, 12.06], [2.249, 4.91, 6.162], [8.604, 1.15, 8.395], [9.87, 1.815, 5.937], [2.975, 3.704, 10.953], [10.278, 8.439, 10.642], [8.711, 6.461, 10.374], [9.361, 3.34, 5.6], [0.924, 1.578, 5.472], [7.606, 2.42, 8.21], [9.434, 7.773, 8.117], [8.337, 8.736, 5.799], [9.88, 7.289, 9.586], [4.711, 6.505, 7.448], [5.052, 2.096, 11.577], [7.852, 10.403, 7.714], [9.088, 10.135, 12.227], [9.651, 4.77, 6.343], [9.295, 4.494, 7.916], [0.658, 6.36, 9.275], [6.132, 10.405, 5.756], [3.072, 6.178, 5.514], [8.978, 4.888, 12.486], [4.128, 8.732, 5.984], [7.008, 7.414, 7.533], [8.808, 6.131, 6.009], [6.715, 4.896, 8.298], [2.352, 7.602, 7.579], [4.65, 6.955, 19.139], [8.712, 0.802, 5.358], [0.681, 8.796, 13.225], [2.51, 1.845, 7.669], [9.037, 0.859, 9.901], [6.763, 6.319, 12.243], [0.419, 4.105, 10.893], [8.636, 1.666, 24.569], [3.141, 6.96, 20.452], [3.758, 3.369, 17.199], [7.203, 6.778, 18.652], [2.381, 3.889, 18.667], [8.606, 3.417, 22.614], [9.799, 0.476, 15.425], [10.135, 3.364, 19.213], [0.952, 8.652, 24.642], [4.295, 1.598, 21.042], [1.802, 6.844, 18.917], [4.539, 5.049, 20.823], [4.761, 5.154, 23.099], [8.64, 8.658, 24.578], [8.604, 10.405, 22.622], [9.208, 8.616, 17.552], [5.881, 3.407, 22.802], [3.391, 1.658, 24.581], [8.609, 6.916, 22.613], [10.338, 3.294, 15.587], [0.636, 6.91, 22.813], [0.745, 5.132, 19.4], [1.922, 1.479, 19.969], [2.04, 5.147, 20.877], [3.392, 8.649, 24.569], [7.35, 6.907, 24.195], [9.749, 1.672, 21.004], [10.016, 5.162, 23.1], [7.862, 2.367, 14.944], [9.771, 8.579, 20.886], [7.345, 3.412, 24.195], [3.357, 6.888, 22.621], [8.374, 10.449, 20.511], [0.403, 8.48, 19.059], [10.016, 8.657, 23.112], [3.351, 10.411, 22.624], [3.352, 3.398, 22.615], [3.39, 5.145, 24.575], [10.017, 1.66, 23.107], [0.95, 1.66, 24.637], [0.947, 5.16, 24.633], [7.348, 10.409, 24.203], [3.242, 10.406, 20.546], [4.846, 3.077, 19.079], [0.629, 3.41, 22.816], [2.101, 10.405, 24.212], [6.201, 8.655, 24.626], [0.63, 10.407, 22.829], [8.44, 6.85, 20.499], [3.343, 3.385, 20.47], [6.195, 5.158, 24.624], [7.265, 8.565, 20.599], [8.637, 5.166, 24.566], [5.815, 5.142, 19.088], [6.6, 1.907, 18.537], [7.372, 3.764, 18.75], [8.308, 1.646, 17.421], [2.1, 6.902, 24.206], [5.806, 8.656, 19.179], [4.514, 8.759, 20.962], [4.76, 1.659, 23.104], [0.485, 1.658, 17.604], [6.198, 1.665, 24.628], [7.266, 5.224, 20.75], [7.334, 1.822, 20.502], [4.768, 8.653, 23.102], [8.489, 3.51, 20.51], [5.876, 10.408, 22.818], [1.959, 8.829, 20.426], [2.1, 3.406, 24.203], [5.882, 6.904, 22.804], [6.857, 10.448, 19.054], [10.007, 10.489, 19.239], [0.676, 5.875, 15.154], [3.06, 1.32, 16.986], [1.52, 3.923, 13.241], [6.358, 8.629, 17.138], [9.277, 1.884, 15.998], [7.798, 7.723, 17.154], [6.323, 1.571, 15.221], [5.59, 10.102, 12.602], [8.004, 7.156, 15.631], [1.096, 4.32, 14.919], [3.101, 10.138, 17.17], [0.165, 8.377, 15.424], [6.684, 0.012, 15.322], [3.795, 9.426, 15.895], [5.564, 2.156, 16.73], [0.312, 1.62, 19.203], [4.124, 9.952, 18.701], [9.865, 6.66, 19.02], [5.058, 1.776, 14.058], [4.974, 4.903, 17.296], [2.547, 4.039, 15.767], [6.032, 8.462, 14.126], [2.564, 8.806, 11.22], [1.539, 9.343, 17.5]]}, "structure_after_r2SCAN": {"cell_angstrom": [10.5, 10.5, 30.0], "elements": "Si Si Si O Si O Si O O O O Si Si Si Si O O Si O Si Si O O Si O Si O O Si O O Si O Si O Si Si O Si Si Si O O O O O O O O Si O O O O Si O O O O O O O O O O O O O O O O O O Hf Hf O O O O O O O O O Hf O O O O O O O O Hf O O O Hf O Hf O O Hf O Hf Hf Hf O O O Hf O O Hf Hf O O Hf O O Hf Hf O O O Hf Hf O O Hf Hf O Hf O O O O Hf Hf O O Hf O O O O O O O V V V O O V V Sr O O O V O O O O O Sr O O", "tags": "1011110001110111010111011010011010000100011100000101010010010000010101112111121121112221222121112212112211222222221122221121211112112121121212211111111111111111111111111", "positions_angstrom": [[2.94, 7.165, 11.299], [4.583, 10.281, 6.283], [5.566, 6.07, 11.183], [0.887, 0.439, 11.278], [9.981, 8.702, 12.245], [8.364, 3.779, 10.228], [7.96, 3.932, 8.668], [3.571, 0.845, 5.525], [2.392, 4.998, 7.787], [10.264, 4.645, 20.951], [5.888, 6.877, 9.833], [8.409, 6.25, 11.952], [2.43, 1.911, 6.042], [4.858, 0.738, 12.604], [4.562, 3.138, 10.6], [3.059, 0.606, 9.984], [4.439, 0.126, 7.886], [1.822, 4.396, 11.739], [9.932, 1.533, 7.541], [9.478, 3.704, 11.395], [9.799, 0.784, 11.344], [4.396, 6.854, 12.021], [4.771, 2.489, 9.063], [2.411, 10.389, 11.295], [5.398, 4.51, 10.832], [3.667, 1.329, 8.687], [3.176, 6.556, 9.814], [2.744, 3.464, 5.614], [8.448, 7.494, 6.84], [8.886, 7.561, 12.755], [3.229, 0.472, 12.572], [3.612, 7.319, 6.57], [1.954, 6.027, 11.955], [7.721, 10.218, 6.101], [0.664, 5.128, 5.921], [2.115, 6.365, 8.618], [6.062, 6.389, 8.308], [9.521, 2.226, 12.037], [2.249, 4.91, 6.162], [8.604, 1.15, 8.395], [9.87, 1.815, 5.937], [3.037, 3.635, 10.969], [10.276, 8.418, 10.641], [8.724, 6.429, 10.36], [9.361, 3.34, 5.6], [0.924, 1.578, 5.472], [7.606, 2.42, 8.21], [9.434, 7.773, 8.117], [8.337, 8.736, 5.799], [9.881, 7.278, 9.577], [4.711, 6.505, 7.448], [5.117, 1.998, 11.581], [7.852, 10.403, 7.714], [9.148, 10.112, 12.24], [9.651, 4.77, 6.343], [9.295, 4.494, 7.916], [0.665, 6.356, 9.284], [6.132, 10.405, 5.756], [3.072, 6.178, 5.514], [9.046, 4.856, 12.472], [4.128, 8.732, 5.984], [7.008, 7.414, 7.533], [8.808, 6.131, 6.009], [6.715, 4.896, 8.298], [2.352, 7.602, 7.579], [5.1, 6.434, 19.101], [8.712, 0.802, 5.358], [0.728, 8.649, 13.183], [2.51, 1.845, 7.669], [9.093, 0.828, 9.887], [6.804, 6.224, 12.229], [0.48, 4.058, 10.898], [9.056, 1.137, 24.518], [3.586, 6.44, 20.405], [4.165, 2.885, 17.13], [7.646, 6.255, 18.569], [2.815, 3.378, 18.616], [9.026, 2.888, 22.563], [10.142, 0.056, 15.339], [10.578, 2.84, 19.173], [1.371, 8.123, 24.591], [4.731, 1.07, 20.98], [2.251, 6.324, 18.883], [4.969, 4.52, 20.768], [5.18, 4.626, 23.048], [9.059, 8.13, 24.527], [9.023, 9.877, 22.571], [9.643, 8.084, 17.483], [6.3, 2.879, 22.751], [3.81, 1.13, 24.53], [9.028, 6.388, 22.562], [10.685, 2.898, 15.61], [1.056, 6.382, 22.762], [1.188, 4.617, 19.362], [2.352, 0.94, 19.905], [2.473, 4.617, 20.839], [3.811, 8.121, 24.518], [7.77, 6.379, 24.144], [10.177, 1.143, 20.946], [10.436, 4.634, 23.049], [8.218, 1.961, 14.879], [10.197, 8.064, 20.835], [7.764, 2.883, 24.144], [3.776, 6.359, 22.57], [8.802, 9.924, 20.461], [0.838, 7.96, 19.024], [10.436, 8.129, 23.061], [3.77, 9.882, 22.573], [3.771, 2.87, 22.564], [3.809, 4.617, 24.524], [10.436, 1.131, 23.056], [1.369, 1.132, 24.586], [1.366, 4.632, 24.582], [7.767, 9.881, 24.152], [3.669, 9.882, 20.496], [5.262, 2.56, 19.014], [1.048, 2.881, 22.765], [2.52, 9.877, 24.161], [6.62, 8.127, 24.575], [1.049, 9.879, 22.778], [8.866, 6.33, 20.445], [3.772, 2.856, 20.416], [6.615, 4.63, 24.573], [7.69, 8.036, 20.54], [9.056, 4.638, 24.514], [6.243, 4.624, 19.028], [6.998, 1.394, 18.498], [7.796, 3.236, 18.705], [8.699, 1.147, 17.357], [2.519, 6.373, 24.154], [6.245, 8.146, 19.109], [4.948, 8.243, 20.902], [5.179, 1.131, 23.054], [0.907, 1.139, 17.543], [6.617, 1.136, 24.577], [7.692, 4.709, 20.695], [7.768, 1.301, 20.443], [5.187, 8.125, 23.051], [8.918, 2.99, 20.457], [6.295, 9.88, 22.767], [2.391, 8.309, 20.382], [2.52, 2.877, 24.152], [6.302, 6.376, 22.753], [7.283, 9.933, 19.006], [10.432, 9.963, 19.19], [1.084, 5.494, 15.378], [3.488, 0.809, 16.922], [1.648, 3.781, 13.238], [6.779, 8.134, 17.069], [9.621, 1.452, 15.933], [8.221, 7.21, 17.07], [6.656, 1.195, 15.12], [5.65, 9.89, 12.471], [8.426, 6.613, 15.577], [1.433, 3.953, 14.978], [3.519, 9.635, 17.1], [0.56, 8.027, 15.368], [6.971, -0.377, 15.172], [4.148, 8.917, 15.776], [5.971, 1.682, 16.683], [0.739, 1.096, 19.141], [4.54, 9.424, 18.619], [10.307, 6.146, 18.983], [5.342, 1.498, 14.03], [5.391, 4.401, 17.233], [2.934, 3.546, 15.69], [6.058, 8.199, 14.032], [2.614, 8.744, 11.214], [1.966, 8.868, 17.472]]}, "run_times": ["melt and quench of 2 cells with the learned potential PET-MAD, 64 runs (169 atoms): 2,301 to 7,429 s each on 4 vCPUs (AMD EPYC, Intel Xeon).", "r²SCAN relaxation, 128 runs (169 atoms): 111 to 795 s each on 16 vCPUs (AMD EPYC, Intel Xeon).", "HSE06 single point, 4 runs (169 atoms): 723 to 1,147 s each on 16 vCPUs (AMD EPYC, Intel Xeon)."]}